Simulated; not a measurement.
{"formula": "Cu4CoS4", "space_group": "I-42m", "property": "relaxed structure and formation energy", "method": {"name": "r²SCAN", "program": "dft", "known_error": "On magnetic metals in our tests, it missed measured formation enthalpies by 0.08 eV per atom and volumes by 2% on average. Its competing phases and elements may have used any of our builds. Put on one zero, their energies agreed within 0.13 meV per atom in nine of ten, but about one magnetic run in fifty ended in another state."}, "notes": ["A learned potential took the relaxation's first steps, and DFT finished it. No distortion of lower symmetry was looked for, except any that an order of spins or orbitals brings, so the crystal may be unstable against one.", "The hull is built from a list of measured and predicted phases of these elements, in the same method. Most of those were relaxed by a learned potential and then loosely by DFT, which in a few left the potential's cell as it was.", "In our tests the cohesive energies of 22 transition metals missed by 0.4 eV per atom on average, and a compound carries its elements' errors in proportion.", "A label such as Cu1 counts that element's sites, in the structure's order.", "Our list of phases has no other structure of this formula, so none was compared.", "r²SCAN can give a metal moments that are too large, or that the real one lacks, and can choose the wrong order."], "caution": "Some of these results are doubtful; see the notes after them.", "values": {"formation_energy_eV_per_atom": -0.313, "energy_above_hull_meV_per_atom": 36, "cohesive_energy_eV_per_atom": 3.88, "band_gap_eV": 0.0, "states_at_fermi_level_per_eV_per_atom": 0.12, "unenhanced_sommerfeld_coefficient_mJ_per_K2_per_mol_of_atoms": 0.27, "density_g_per_cm3": 4.97, "volume_Å3_per_atom": 16.39, "magnetic_order": "antiferromagnetic", "kind_of_order_is_decided_in_this_method": true, "net_moment_μB_per_formula_unit": 0.0, "dimensions_of_bonding": 3, "is_polar": false, "nearest_neighbours_Å": {"Co–S": 2.28, "Cu–S": 2.28}, "neighbours": {"Cu1": "4 S at 2.29 Å and 2 Co at 2.63 Å [CuS₄ tetrahedron]", "Cu2": "4 S (2 at 2.28 and 2 at 2.30 Å) and 1 Co at 2.64 Å [CuS₄ tetrahedron]", "Co": "4 S at 2.28 Å and 6 Cu (4 at 2.63 and 2 at 2.64 Å) [CoS₄ tetrahedron]", "S": "4 Cu (1 at 2.28, 2 at 2.29 and 1 at 2.30 Å) and 1 Co at 2.28 Å"}, "shortest_distances_of_other_pairs_Å": {"Cu–Cu": 3.73}, "lowest_mixture_of_other_formulas": [{"formula": "Cu3S2", "space_group": "P-42_1m", "share_of_atoms": 0.556, "formation_energy_eV_per_atom": -0.267, "structure_is_by_analogy": true}, {"formula": "CuCo2S4", "space_group": "Fd-3m", "share_of_atoms": 0.389, "formation_energy_eV_per_atom": -0.516, "structure_is_from": "the Materials Project"}, {"formula": "Cu", "share_of_atoms": 0.056}], "energy_above_that_mixture_meV_per_atom": 36}, "structure": {"cell": {"a": 5.27, "c": 10.622}, "sites": [["Cu", "4c", 0, 0.5, 0], ["Cu", "4e", 0, 0, 0.2486], ["Co", "2a", 0, 0, 0], ["S", "8i", 0.2494, 0.2494, 0.1246]], "relaxed_in": "r²SCAN", "before_relaxation": {"source": "a calculated one from the Alexandria database", "space_group": "I-42m", "cell": {"a": 5.289, "c": 10.739}, "sites": [["Cu", "4c", 0, 0.5, 0], ["Cu", "4e", 0, 0, 0.2498], ["Co", "2a", 0, 0, 0], ["S", "8i", 0.2482, 0.2482, 0.1251]]}}, "notes_on_the_results": {"notes": ["The states at the Fermi level are averaged over about 0.1 eV. Its bands overlap so little that this average may be what gives it most of them, so they and the Sommerfeld coefficient are only rough.", "Through its 4 S, Cu1 shares edges with 2 Co, and corners with 12 Cu (Cu–S–Cu 109 to 110°). Through its 4 S, Cu2 shares an edge with 1 Co, and corners with 12 Cu (Cu–S–Cu 109 to 110°) and 2 Co. Through its 4 S, Co shares edges with 6 Cu, and corners with 4 Cu.", "The formation energy is relative to fcc Cu, ferromagnetic fcc Co (lower in r²SCAN than its usual form) and orthorhombic S₈.", "In its magnetic order, a distortion strains the crystal by up to 0.4% and shifts atoms by up to 0.01 Å, which is averaged out in the structure that is given.", "It has no gap, as the valence and conduction bands overlap, by at least 0.08 eV.", "Its bands, in r²SCAN, touch or overlap only slightly, and that functional can close a real gap."]}, "run_times": {"relaxation_and_ground_state": ["The learned potential PET-OMat, first guess at the structure, which DFT may not use (9 atoms): 10 s on 4 vCPUs (AMD EPYC).", "r²SCAN single point, 7 runs (9 atoms): from 12 s (288 k-points, light settings) to 60 s (600 k-points, spin-polarised) on 4 vCPUs (AMD EPYC), summing to 3.0 min.", "r²SCAN single point, 6 runs (18 atoms, spin-polarised): from 13 s (144 k-points, light settings) to 58 s (300 k-points) on 16 vCPUs (AMD EPYC), summing to 3.0 min.", "r²SCAN relaxation, 5 runs (spin-polarised): from 18 s (9 atoms, 245 k-points, 5 steps) to 43 s (18 atoms, 144 k-points, 4 steps) on 16 vCPUs (AMD EPYC), summing to 2.3 min.", "r²SCAN single point with band energies, 2 runs (18 atoms, 300 k-points, spin-polarised): 1.7 min (bands at 21 k-points) and 2.1 min (bands at 222 k-points) on 16 vCPUs (AMD EPYC).", "Together these used 2.7 vCPU-hours."]}}